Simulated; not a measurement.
{"formula": "Fe2InO4", "space_group": "Cm", "property": "magnetic ordering temperature, exchange couplings and magnons", "method": {"name": "r²SCAN+U (U = 2.5 eV on Fe) fit to collinear orders' energies, with a classical Monte Carlo", "program": "The DFT code and UppASD 6.0.2", "known_error": "On oxides and fluorides with a U it was mostly too low, and came within a quarter of the measured ordering temperature for 7 of 9 in our first test but only 1 of 11 in a second, where it gave 0.1 to 2 times the measured one, and it was far too high for a ferromagnetic iodide."}, "notes": ["The couplings are from the energies of collinear orders, with the relaxed crystal held. 86 runs were made, in cells of up to 56 atoms. The k-meshes have 32 to 60 points.", "The Curie–Weiss temperature is much rougher than an ordering temperature, and can have the wrong sign where couplings compete.", "With a U the couplings and magnons may still be too strong. Classical spins order too low, which can hide that in the temperature.", "An element's sites are numbered as they come in the structure.", "The remaining notes are on the crystal's structure and ground state.", "In our tests on oxides, the gap in r²SCAN with a U missed measured ones by 0.5 eV on average, and was about as often too wide as too narrow.", "r²SCAN+U can choose the wrong magnetic order, or give one to a crystal that really has none.", "With a U, an order of the d orbitals can distort a crystal far more than it really does."], "caution": "Some of these results are doubtful; see the notes after them.", "values": {"neel_temperature_K": null}, "structure": {"cell": {"a": 10.662, "b": 6.124, "c": 6.237, "beta": 125.6}, "sites": [["Fe", "2a", 0, 0, 0], ["Fe", "2a", 0.001, 0, 0.4906], ["Fe", "4b", 0.2479, 0.2623, 0.4939], ["In", "2a", 0.366, 0, 0.1043], ["In", "2a", 0.6183, 0, 0.8717], ["O", "2a", 0.235, 0, 0.2507], ["O", "2a", 0.2352, 0, 0.6994], ["O", "2a", 0.7611, 0, 0.7471], ["O", "2a", 0.7643, 0, 0.2762], ["O", "4b", 0.0133, 0.2345, 0.2418], ["O", "4b", 0.4838, 0.2756, 0.7418]], "relaxed_in": "r²SCAN+U (U = 2.5 eV on Fe)", "starting_structure": "a guess, made by putting other elements into a known structure and scaling its cell"}, "ground_state": {"method": "r²SCAN+U", "program": "dft", "energy_above_hull_meV_per_atom": 61, "magnetic_order": "antiferromagnetic"}, "notes_on_the_results": {"notes": ["Those differ slightly, which adds to the error of any difference between the runs, and can by itself fail a check.", "The fit is too poor for any of the figures below to be given as a value. Such a misfit comes from couplings of more than two spins, from orbitals that are filled differently in different orders, or from longer couplings than could be fitted.", "They are fitted to E = −Σ J e·e over pairs of unit vectors, so a positive J favours parallel spins. There are 7 couplings, out to 3.2 Å, which take in those of longer bonds. Of the couplings, 5 are too small to tell from none, and taken as none. The fit misses the energies by 5.7 meV per spin, where those energies span 74 meV per spin. The spins are Fe1 5.1, Fe3 4.5 and Fe2 3.9 μB, by the orders' net moments.", "The chief couplings in meV, each with the first atom's number of such neighbours: Fe3–Fe3 +97.2 (1 at 2.91 Å); Fe1–Fe2 +13.7 (1 at 3.05 Å).", "All of one atom's couplings add up to: Fe1 +13.7, Fe3 +97.2, Fe2 +13.7 meV.", "In the model this order is stable against every small turn, so no spiral, canting or other order lies lower.", "In a classical Monte Carlo (UppASD) it is disordered even at a twenty-fifth of the 376 K of mean field, so no ordering temperature or magnons are given. Its couplings of over a twentieth of the strongest join the spins only into small groups. The Curie–Weiss temperature is +212 K for these classical spins.", "With the same couplings, quantum spins that all had one S would have mean-field and Curie–Weiss temperatures (S + 1)/S times as large as these classical ones. But the model's moments differ in size, and if the real spins do too, no such factor holds.", "The remaining notes are on the crystal's structure and ground state.", "The crystal's relaxation began in space group Fd-3m with 14 atoms in the primitive cell, and didn't keep that symmetry.", "Started from a learned potential's guess instead, DFT relaxes the crystal into another form, with space group C2/c and 11.87 Å³ per atom, which is 5 meV per atom lower.", "Another structure of this formula, one from the Materials Project in space group C2/m, lies 12 meV per atom below the crystal.", "The lowest calculated mixture of competing phases rests on the fitted energy of Fe, with which that metal's compounds are usually off by 0.1 eV for each of its atoms, and seldom by over 0.3. Alloys and other metal-rich compounds of Fe are left out in r²SCAN+U, and one of them might lower the mixture."]}, "run_times": {"this_property": ["r²SCAN+U single point, 75 runs (spin-polarised): from 9 s (28 atoms, 60 k-points) to 17 min (56 atoms, 32 k-points) on 16 vCPUs, summing to 3.7 h.", "r²SCAN+U single point (56 atoms, 32 k-points, spin-polarised): 5.0 min on 32 vCPUs (Intel Xeon).", "r²SCAN+U single point, 5 runs (spin-polarised): from 4.1 min (28 atoms, 60 k-points) to 14 min (56 atoms, 32 k-points) on 16 vCPUs, summing to 47 min.", "r²SCAN+U single point, 5 runs (56 atoms, spin-polarised): from 14 min to 28 min (both of those: 32 k-points) on 32 vCPUs (Intel Xeon), summing to 1.8 h.", "r²SCAN+U single point, with its SCF unconverged, 5 runs (56 atoms, spin-polarised): from 6.6 min to 29 min (both of those: 32 k-points) on 16 vCPUs, summing to 89 min.", "UppASD, classical Heisenberg Monte Carlo temperature scan with the model's ground state and spin waves (8 spins and 4 couplings per cell, supercells of some thousands of spins): 6 s on 16 vCPUs (AMD EPYC).", "Together these used 154 vCPU-hours."]}}